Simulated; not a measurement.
{"formula": "Sb2O5", "space_group": "Cmcm", "property": "Bader charges", "method": {"name": "r²SCAN, with Bader's analysis of the density", "program": "our DFT code", "known_error": "In our tests on over 100 crystals, our DFT code's and VASP's mean charges of an element differed by 0.01 e in the median, and by about 0.3 e at most, in perchlorates, where our DFT code's match a calculation with all the electrons."}, "notes": ["Sites are numbered by element in the order of the structure's list, and are given only where an element's atoms differ by 0.05 e or more.", "A Bader charge is not an oxidation state: in a salt it's usually smaller, and in an alloy it also counts how the atoms share the space.", "Our own script averages the atoms' charges, and gives any maximum of the density on a bond between two like atoms of a non-metal or metalloid to those atoms.", "The values leave out spin–orbit coupling.", "The remaining notes are on the crystal's structure and ground state.", "The gap in r²SCAN is typically 20 to 30% too narrow, by our tests."], "caution": "The crystal's structure or ground state is in some doubt; see the notes after the results.", "structure": {"cell": {"a": 3.934, "b": 10.079, "c": 9.686}, "sites": [["Sb", "8f", 0, 0.1349, 0.0648], ["O", "4c", 0, 0.2064, 0.25], ["O", "8f", 0, 0.0501, 0.6189], ["O", "8f", 0, 0.3164, 0.5367]], "relaxed_in": "r²SCAN", "starting_structure": "a calculated one from the Materials Project"}, "values": {"mean_charges_e": {"Sb": 3.06, "O": -1.22}, "charges_of_unlike_sites_e": {"O1": -1.22, "O2": -1.18, "O3": -1.28}, "mean_basin_volumes_Å3": {"Sb": 9.6, "O": 15.2}}, "ground_state": {"method": "r²SCAN", "program": "our DFT code", "energy_above_hull_meV_per_atom": 88, "magnetic_order": "none"}, "notes_on_the_results": {"notes": ["The remaining notes are on the crystal's structure and ground state.", "The crystal lies 88 meV per atom above another structure of this formula, a measured one (COD 9011205) in space group C2/c."]}, "run_times": {"this_property": ["Our DFT code, r²SCAN single point with Bader charges (14 atoms, 192 k-points): 19 s on 4 vCPUs (AMD EPYC)."]}}